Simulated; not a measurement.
{"formula": "Fe2Sn(PO4)3", "space_group": "R-3c", "property": "magnetocrystalline anisotropy and orbital moments", "method": {"name": "r²SCAN with spin–orbit coupling, in the projected form, by second variation, without the spins' canting", "program": "dft", "known_error": "On insulators with first-row d³ or high-spin d⁵ ions in our tests, it missed the measured anisotropy by up to 0.35 meV per magnetic atom. On eight of those in the DFT code, second variation missed by up to 0.13 meV, which was half of that crystal's measured value, and gave the wrong sign for one with a tiny anisotropy. r²SCAN has no unique form for spins that can tilt. On 60 random magnets with small cells, in the DFT code but with older PAW data and coarser k-meshes, the spin–orbit part in its multicollinear form, which we trust less, differed from the projected form's by a median of 21%, and had the other sign for 6."}, "notes": ["In the calculated order, spins are opposed in all of the Fe–Fe pairs at 4.33 Å and in none at 5.03 Å. The real crystal's pattern can be another.", "The anisotropy is for 0 K, and includes the dipolar energy. We haven't tested the orbital moments against measurements.", "An element's sites are numbered as they come in the structure.", "The remaining notes are on the crystal's structure and ground state.", "In our tests on oxides, the gap in r²SCAN with a U missed measured ones by 0.5 eV on average, and was about as often too wide as too narrow.", "r²SCAN+U can choose the wrong magnetic order, or give one to a crystal that really has none."], "caution": "Some of these results are doubtful; see the notes after them.", "structure": {"cell": {"a": 8.605, "c": 21.36}, "sites": [["Fe", "12c", 0, 0, 0.1486], ["Sn", "6b", 0, 0, 0], ["P", "18e", 0.2931, 0, 0.25], ["O", "36f", 0.0001, 0.1976, 0.1905], ["O", "36f", 0.017, 0.1822, 0.9204]], "relaxed_in": "r²SCAN+U (U = 2.5 eV on Fe)", "starting_structure": "a calculated one from the Alexandria database"}, "values": {"anisotropy_constant_MJ_per_m3": -0.048, "anisotropy_energy_meV_per_magnetic_atom": -0.034, "easy_plane_at_right_angles_to": "c", "direction_is_clear_of_the_known_error": false, "orbital_moments_μB": {"spins along c": {"Fe": 0.015}, "spins along a": {"Fe": 0.017}}}, "ground_state": {"method": "r²SCAN+U", "program": "dft", "energy_above_hull_meV_per_atom": 101, "magnetic_order": "antiferromagnetic"}, "notes_on_the_results": {"notes": ["Spin–orbit coupling is added to the collinear state by second variation. In r²SCAN the spin moments within atomic spheres are Fe ±3.89, Sn ±0.20, O1 ±0.09 μB. This calculation leaves out the U, so its moments and gap differ from the ground state's. Without spin–orbit coupling, and on a rough k-mesh, the gap is about 0.4 eV.", "The spins come out lying in the plane at right angles to c. Along c they cost 0.0340 meV per magnetic atom more, so K = −0.048 MJ/m³. K is less than semilocal functionals usually miss by in an insulator, so which direction is easier isn't settled.", "In meV per magnetic atom, the energy along a less that along c is made of +0.012 from spin–orbit coupling in second variation and −0.046 from the dipolar fields between the atoms (without a sample's shape). Half the change in each element's spin–orbit energy is Fe −0.022, Sn +0.015, P +0.004, O +0.015. That splits what two elements cause together equally between them, and would add up to the first part if second order were exact.", "Orbital moments are means over a site's atoms, projected on orthogonalised (Löwdin) atomic orbitals, in second variation, and positive where parallel to the atom's spin.", "The dipolar part is summed over the spin density of the run without spin–orbit coupling. It leaves out each atom's field on itself, taking an atom to be all the points that lie nearest to it. With touching spheres as the atoms, it would be −0.044 meV per magnetic atom, in place of −0.046.", "In its projected form, r²SCAN sees the spin density only along the direction that is being tested, so a tilt of the spins away from that direction has no exchange field. Symmetry lets the spins cant when they lie along some of these directions. The projected form leaves out the energy of that canting, which can exceed the whole anisotropy, and reverse its sign. Second variation in the multicollinear form, which includes canting but can also give an ion a false anisotropy, above all one of spin ½, would make the whole energy along a less that along c −0.0212 meV per magnetic atom, in place of −0.0340.", "The finest k-mesh has 400 points, with a smearing of 0.05 eV. The directions are compared by their free energies at that smearing. The PAW data and the cutoff, of 594 eV, are the defaults of the DFT code."]}, "run_times": {"this_property": ["r²SCAN single point (36 atoms, 50 k-points, spin-polarised): 14 s on 8 vCPUs (Intel Xeon).", "NumPy and SciPy, dipolar sum over the spin density: 19 s on 8 vCPUs (Intel Xeon).", "r²SCAN single point with force-theorem magnetic anisotropy, continued from the converged state, 3 runs (36 atoms, 50 k-points, spin-polarised): from 47 s to 3.1 min (400-point k-mesh for the non-self-consistent bands) on 8 vCPUs (Intel Xeon), summing to 6.5 min.", "Together these used 56 vCPU-minutes."]}}